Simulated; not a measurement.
{"formula": "BaSrGa4O8", "space_group": "Imm2", "property": "piezoelectric response", "method": {"name": "r²SCAN, from the Berry phases and stresses of strained cells, the Born charges and the vibrations at Γ, at 0 K", "program": "dft", "known_error": "In our tests of r²SCAN on three crystals like wurtzite, d₃₃ was 2 to 20% from the measured one, and a soft crystal's coefficients, or those whose electrons' and atoms' parts largely cancel, can be much further off."}, "notes": ["The coefficients are the independent ones of one domain, in Voigt's notation, with x along a and y in the plane of a and b. e is for a held strain, and d for a free crystal. Both change sign in the inverted crystal.", "The remaining notes are on the crystal's structure and ground state.", "The gap in r²SCAN is typically 20 to 30% too narrow, by our tests."], "values": {"largest_longitudinal_e_C_per_m2": 1.22, "largest_longitudinal_d_pC_per_N": 12.4, "largest_shear_d_pC_per_N": 13.6, "size_of_hydrostatic_d_pC_per_N": 4.7, "largest_longitudinal_g_mV_m_per_N": 110, "largest_thickness_coupling_k2_percent": 10.1, "largest_shear_thickness_coupling_k2_percent": 7.3, "largest_clamped_film_e31f_C_per_m2": 0.85, "largest_harvesting_figure_GPa": 6.7, "e_C_per_m2": {"e15": 0.18, "e24": -0.09, "e31": -0.03, "e32": 0.23, "e33": -1.22}, "d_pC_per_N": {"d15": 4.9, "d24": -2.2, "d31": 1.9, "d32": 5.8, "d33": -12.4}, "elastic_constants_GPa": {"C11": 136, "C12": 53.9, "C13": 48.5, "C22": 171, "C23": 70.1, "C33": 139, "C44": 41.7, "C55": 36.6, "C66": 42.8}}, "structure": {"cell": {"a": 8.446, "b": 9.281, "c": 5.239}, "sites": [["Ba", "2a", 0, 0, 0], ["Sr", "2b", 0, 0.5, 0.4354], ["Ga", "8e", 0.2068, 0.3324, 0.9613], ["O", "4c", 0.2026, 0, 0.5822], ["O", "4d", 0, 0.3223, 0.0701], ["O", "8e", 0.2131, 0.3319, 0.6098]], "relaxed_in": "r²SCAN", "starting_structure": "a calculated one, made by putting other elements into a structure from the Materials Project or the Crystallography Open Database and relaxing it with the learned potential PET-OMat"}, "ground_state": {"method": "r²SCAN", "program": "dft", "energy_above_hull_meV_per_atom": 0, "magnetic_order": "none"}, "notes_on_the_results": {"notes": ["The longitudinal e is largest in size along c, at −1.22 C/m². Of that, +0.44 comes from the electrons with the atoms held, and −1.66 from the atoms' shifts.", "A plate's most nearly longitudinal thickness vibration has a coupling k² of up to 10.1%, with the plate's normal along c. Along it, the static permittivity with the cell held is 10.8, and the stiffness against stretching is 139 GPa. A shear thickness vibration's k² is up to 7.3%, with the normal along (x, y, z) = (0.00, 0.60, 0.80). Its motion is along (x, y, z) = (0.00, 0.78, −0.63), with an e of 0.57 C/m² in size and a stiffness at zero field of 42.0 GPa. The static permittivity along that normal is 11.0.", "In a film that its substrate holds in the plane, the transverse coefficient e₃₁,f, which is the charge on its faces for a stretch in the plane, is up to 0.85 C/m² in size, with the film's normal along c. With that normal, e₃₁,f is +0.85 C/m² for a stretch along (x, y, z) = (0.00, 1.00, 0.00), against +0.40 for one across that. Of the +0.85, −0.47 comes from the electrons with the atoms held, and +1.32 from the atoms' shifts. The harvesting figure e₃₁,f²/ε is up to 6.7 GPa, with the normal along c, where the film's relative permittivity is 12.1.", "In size, the largest longitudinal d is 12.4 pC/N, along c. The largest voltage coefficient g of a plate with electrodes on its faces, which is d over the free crystal's permittivity, both along its normal, is 110 mV m/N, along c. The largest shear coefficient of any cut is 13.6 pC/N in size, with the field along (x, y, z) = (0.00, 0.60, 0.80), and the shear in a plane that contains the field. The hydrostatic coefficient, which is the polarisation that an equal pressure on all sides gives, is 4.7 pC/N in size. For a field along the polar axis, in whichever sense gives the larger result, the least of the three principal strain coefficients is −5.8 pC/N."]}, "run_times": {"this_property": ["r²SCAN DFPT Γ-point phonons, permittivity and Born charges with their ground state (14 atoms, 45 k-points, further k-points of its own for the field's response): 36 s on 16 vCPUs (AMD EPYC).", "r²SCAN single point with Berry-phase polarisation, 7 runs (14 atoms, 5×5×5 k-mesh): 19 to 25 s each on 4 vCPUs (AMD EPYC), summing to 2.7 min.", "Together these used 20 vCPU-minutes."]}}